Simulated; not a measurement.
{"formula": "La2Ni4InP3", "space_group": "P-4m2", "property": "orbital make-up of the electronic states", "method": {"name": "r²SCAN, with Löwdin's projections of the states", "program": "our DFT code", "known_error": "In our tests on 61 crystals, our DFT code and VASP agreed within 0.05 eV on a centre and 1 point on a share nine times in ten, but another choice of orbitals often changes a share by 10 to 60% of itself, and typically moves a centre by 0.1 eV, or by 0.3 for an early metal's d and 0.7 for a metal's p."}, "notes": ["Our DFT code projects the states on free atoms' orbitals, made orthogonal by Löwdin's method, and our own script averages over energy, so counts and shares are approximate.", "A shell's centre is the mean energy of the middle 80% of its filled states, over all its element's atoms, and its marks are the means around their 10% and 90% points. Its count includes its share of the bonds, so a formally empty shell has one too.", "Energies are from the Fermi level, and states are counted down to −12 eV, or −17 for La 5d, In 5s, In 5p and P 3p. A shell may have gaps between its marks, so its centre is a mean and needn't be a level. Weight in a distant band can pull a mark far out, and the centre too.", "Densities of states are of both spins, and are converged to about 5%, except beside narrow peaks and in dips. Those at the Fermi level are averaged over about 0.1 eV, so beside a steep edge they take in its tail.", "The rest of the states lies in shells that aren't named, such as most elements' outer s, or in no orbital, as between the atoms. Most metals' empty p shells aren't projected on, so their neighbours' counts and shares take in part of that weight.", "The d shell of La is wide enough to take in part of the neighbours' states, so its weight in the filled states and at the Fermi level can be too high.", "The f shell of La is empty in the free atom, so its count is mixed in from other states, and its weight in the filled states and at the Fermi level depends much on the projection.", "These states are calculated without spin–orbit coupling, which would split In 5p."], "values": {"filled_shells": {"La 5d": {"electrons_per_atom": 2.3, "centre_eV": -3.03, "lower_mark_eV": null, "upper_mark_eV": -0.4}, "La 4f": {"electrons_per_atom": 0.2, "centre_eV": -1.99, "lower_mark_eV": -5.3, "upper_mark_eV": -0.2}, "Ni 3d": {"electrons_per_atom": 8.9, "centre_eV": -1.96, "lower_mark_eV": -3.7, "upper_mark_eV": -0.8}, "In 5s": {"electrons_per_atom": 1.2, "centre_eV": -6.1, "lower_mark_eV": -9.6, "upper_mark_eV": -1.8}, "In 5p": {"electrons_per_atom": 2.1, "centre_eV": null, "lower_mark_eV": null, "upper_mark_eV": -0.5}, "P 3p": {"electrons_per_atom": 3.8, "centre_eV": -4.15, "lower_mark_eV": -6.2, "upper_mark_eV": -1.2}}, "states_at_the_fermi_level_per_eV_per_atom": 0.47, "mean_states_per_eV_per_atom_in_ranges_from_the_fermi_level": {"−1.5 to 0 eV": 0.87, "−0.3 to 0 eV": 0.64, "0 to 0.3 eV": 0.45, "0 to 1.5 eV": 0.31}, "shares_at_the_fermi_level_percent": {"Ni 3d": 45, "P 3p": 18, "La 5d": 18, "In 5p": 6, "La 4f": 4, "In 5s": 2, "the rest": 8}, "states_at_the_fermi_level_per_eV_per_atom_of_its_element": {"La 5d": 0.42, "La 4f": 0.084, "Ni 3d": 0.53, "In 5s": 0.085, "In 5p": 0.28, "P 3p": 0.29}}, "structure": {"cell": {"a": 4.082, "c": 9.867}, "sites": [["La", "2g", 0, 0.5, 0.232], ["Ni", "1a", 0, 0, 0], ["Ni", "1b", 0.5, 0.5, 0], ["Ni", "2g", 0, 0.5, 0.6473], ["In", "1c", 0.5, 0.5, 0.5], ["P", "1d", 0, 0, 0.5], ["P", "2g", 0, 0.5, 0.8787]], "relaxed_in": "r²SCAN", "starting_structure": "a calculated one from the Alexandria database"}, "ground_state": {"method": "r²SCAN", "program": "our DFT code", "energy_above_hull_meV_per_atom": 116, "magnetic_order": "none"}, "notes_on_the_results": {"notes": ["Part of In 5p lies far down, among the s bands, which pull its lower mark down to −12.1 eV, and can pull its centre too, which comes out at −4.04 eV, so neither is given as a value.", "Part of La 5d lies far down, among the s bands, which pull its lower mark down to −8.9 eV, so that isn't given as a value.", "Within 1.5 eV of the Fermi level the density of states, per eV and atom and averaged over about 0.1 eV, is highest (1.44) at the lower end of that range. Within 1.5 eV of the Fermi level it is lowest (0.075) at +1.20 eV."]}, "run_times": {"this_property": ["Our DFT code, r²SCAN single point with density of states (10 atoms, 324 k-points, 1,792-point k-mesh for the density of states): 47 s on 16 vCPUs (Intel Xeon)."]}}